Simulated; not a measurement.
{"formula": "KNaGeO3", "space_group": "Pna2_1", "property": "Seebeck coefficient against doping and temperature", "of": {"carriers": "holes"}, "method": {"name": "Boltzmann equation at a constant relaxation time, on HSE06's bands with spin–orbit coupling, as our own script fitted them to its levels and r²SCAN's", "program": "The DFT code and BoltzTraP2 26.3.1", "known_error": "In our only tests with gaps over 1 eV in r²SCAN, on three oxides and TiCoSb, whose gaps reach 2.2 eV, it fell short of all 14 measured coefficients, typically by a third. Our checks add no k-points between the lines that a note describes, so a value can occasionally be off by several times what they show, above all where many bands cross near an edge, as in a supercell."}, "notes": ["Each mass is that of one parabolic band with as many holes and the same conductivity or Seebeck coefficient.", "While one sign of carrier conducts, the coefficient depends on how the relaxation time changes with energy, and not on its length. The second set of values has scattering in proportion to the density of states, which in doped crystals missed measurements by more, nearly always falling short, and sometimes had the wrong sign.", "Doping only moves the Fermi level in the static crystal's bands, which is crude at 10²¹ per cm³. Phonon drag and polarons are left out, and whether the crystal can be so doped or so heated isn't calculated.", "The remaining notes are on the crystal's structure and ground state.", "The gap in r²SCAN is typically 20 to 30% too narrow, by our tests."], "caution": "Some of these results are doubtful; see the notes after them.", "structure": {"cell": {"a": 6.89, "b": 10.643, "c": 4.765}, "sites": [["K", "4a", 0.1153, 0.2351, 0], ["Na", "4a", 0.1221, 0.9175, 0.0165], ["Ge", "4a", 0.1296, 0.5501, 0.9772], ["O", "4a", 0.0839, 0.531, 0.6031], ["O", "4a", 0.1341, 0.7078, 0.0444], ["O", "4a", 0.1633, 0.9614, 0.5352]], "relaxed_in": "r²SCAN", "starting_structure": "a calculated one from the Materials Project"}, "values": {"net_doping_per_cm3": [1e+18, 1e+19, 1e+20, 1e+21], "seebeck_coefficient_microvolt_per_K": {"300 K": [776, 578, 379, 180], "600 K": [816, 617, 418, 218], "900 K": [838, 639, 440, 240]}, "seebeck_coefficient_with_scattering_by_density_of_states_microvolt_per_K": {"300 K": [762, 564, 366, 174], "600 K": [815, 616, 418, 219], "900 K": [837, 639, 440, 240]}, "seebeck_coefficient_by_axis_microvolt_per_K": {"a": {"300 K": [779, 581, 382, 185], "600 K": [815, 616, 418, 216], "900 K": [830, 632, 433, 231]}, "b": {"300 K": [770, 571, 372, 163], "600 K": [800, 602, 403, 202], "900 K": [836, 638, 439, 241]}, "c": {"300 K": [750, 552, 355, 170], "600 K": [878, 680, 483, 293], "900 K": [924, 725, 527, 330]}}, "conductivity_over_relaxation_time_1e18_per_ohm_m_s": {"300 K": [0.0047, 0.047, 0.46, 4.4], "600 K": [0.0035, 0.035, 0.35, 3.3], "900 K": [0.0027, 0.027, 0.27, 2.5]}, "conductivity_over_relaxation_time_by_axis_1e18_per_ohm_m_s": {"a": {"300 K": [0.011, 0.11, 1.1, 10], "600 K": [0.0081, 0.081, 0.81, 7.7], "900 K": [0.0061, 0.061, 0.61, 5.8]}, "b": {"300 K": [0.0028, 0.028, 0.28, 2.6], "600 K": [0.0018, 0.018, 0.18, 1.7], "900 K": [0.0014, 0.014, 0.14, 1.3]}, "c": {"300 K": [0.0006, 0.0059, 0.058, 0.49], "600 K": [0.00051, 0.0051, 0.051, 0.5], "900 K": [0.00057, 0.0057, 0.057, 0.58]}}, "fermi_level_below_the_valence_band_top_eV": {"300 K": [-0.18, -0.12, -0.06, 0.01], "600 K": [-0.41, -0.29, -0.17, -0.04], "900 K": [-0.64, -0.47, -0.29, -0.1]}, "conductivity_mass_in_electron_masses": {"300 K": [6.0, 6.1, 6.1, 6.4], "600 K": [8.1, 8.1, 8.1, 8.6], "900 K": [10, 10, 11, 11]}, "seebeck_mass_in_electron_masses": {"300 K": [8.9, 8.9, 8.8, 8.0], "600 K": [6.1, 6.0, 6.0, 5.6], "900 K": [4.8, 4.8, 4.8, 4.5]}, "highest_power_factor_over_relaxation_time_1e10_W_per_m_K2_s": {"300 K": 14, "600 K": 16, "900 K": 15}, "doping_at_that_power_factor_per_cm3": {"300 K": 9e+20, "600 K": 1e+21, "900 K": 1e+21}, "seebeck_coefficient_at_that_power_factor_microvolt_per_K": {"300 K": 186, "600 K": 218, "900 K": 240}, "gap_of_these_bands_eV": 5.01}, "ground_state": {"method": "r²SCAN", "program": "dft", "energy_above_hull_meV_per_atom": 0, "magnetic_order": "none"}, "notes_on_the_results": {"notes": ["The holes are so heavy that they may hop rather than move in bands, which the calculation assumes.", "The bands are r²SCAN's, corrected by a fit to HSE06's own levels at 38 k-points. Near the edges the fit misses a point that is left out of it by about 2 meV, on average.", "The bands have a gap of 5.01 eV, against a gap of 3.93 eV in r²SCAN with spin–orbit coupling.", "Within 0.3 eV of their top, the valence bands have maxima at Γ (one valley), at the zone-boundary point k = (0, 0.5, 0) (one valley, 0.01 eV lower) and at the zone-boundary point k = (0.5, 0, 0.5) (one valley, shared by 2 bands, 0.17 eV lower). Here k is in the reciprocal axes of the conventional cell. Valleys with a barrier of under 15 meV between them count as one. Where two bands cross, the interpolation can make the crossing look like a valley.", "The sums count the calculated bands' states within 1.2 eV of the band edges, with BoltzTraP2's limit on the Fermi function's argument (fd._FD_XMAX) set to 60. For the second set, our script finds the mean squared velocity at each energy in bins of 0.005 meV, on up to eight randomly shifted k-meshes.", "BoltzTraP2 interpolated the bands from 254 k-points that symmetry leaves distinct, and misses further points near the edges by about 1 meV. The crystal's lattice planes lie up to 10.6 Å apart, so each k-point near a band edge was put on a line of 12 across the zone, at right angles to those planes. As a check, the sums were repeated with lines of half as many, and with a Fourier series that is smoother from one line to the next, each time with other random shifts. That changes the given tables of Seebeck coefficients and conductivities by 2% or less, with a coefficient's size taken as at least 86 μV/K and at most 500.", "The values without an axis are for grains of all orientations side by side. It can conduct under 5% as well along c as it does at best, so the coefficient there is of little use.", "The highest power factor is sought among the dopings of 10¹⁷ to 10²¹ per cm³ that give the coefficient the carriers' own sign, and leave the Fermi level within 0.5 eV of the gap. At 600 and 900 K it is still rising at one of those limits."]}, "run_times": {"this_property": ["r²SCAN+SOC single point with band energies, 5 runs (24 atoms, 36 k-points): from 28 s (bands at 30 k-points) to 1.9 min (bands at 69 k-points) on 16 vCPUs, summing to 5.3 min.", "Gaussian-process model of a hybrid's correction to the bands, 3 runs: 1 to 2 s each on 4 vCPUs (AMD EPYC), summing to 5 s.", "HSE06+SOC single point with band energies, 5 runs (24 atoms, 18 k-points, bands at 6 k-points, light settings): 84 s to 3.9 min each on 32 vCPUs, summing to 14 min.", "r²SCAN+SOC single point with band energies, 3 runs (24 atoms, 36 k-points): from 88 s (bands at 54 k-points) to 1.8 min (bands at 55 k-points) on 16 vCPUs (Intel Xeon), summing to 4.8 min.", "BoltzTraP2, band interpolation and Boltzmann transport, 3 runs (24 atoms, 38 bands): from 41 s (170 irreducible k-points) to 51 s (254 irreducible k-points) on 4 vCPUs, summing to 2.3 min.", "BoltzTraP2, band interpolation and search for valleys (24 atoms, 38 bands, 96 irreducible k-points): 4 s on 4 vCPUs (AMD EPYC).", "Together these used 10 vCPU-hours."]}}